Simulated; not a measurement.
{"formula": "SrFe2C2", "space_group": "I4/mmm", "property": "optical response and colour of a metal", "method": {"name": "r²SCAN", "program": "dft", "known_error": "In our tests on 21 metals, its reflectance near 633 nm missed the measured one by 4 percentage points in the median, but by 19 to 28 in copper, TiN and AuAl₂, and in an earlier test by 38 in VN."}, "notes": ["The spectrum is that of independent particles, without local fields or spin–orbit coupling. The free electrons' damping isn't calculated, but taken as 0.1 eV. The transitions between bands are smeared by 0.1 eV, and their lifetimes, which would smooth peaks and dips, are left out.", "A reflectance is a flat surface's at normal incidence, and the colour is that of its mirror reflection in daylight. They and ε are means over polarisations. The film is free-standing and has that mean ε, and the sunlight is AM1.5G. The sphere is far smaller than the wavelength, and a value for a range is a mean over photon energy.", "These are the figures of the magnetic order that is given, and can change much with that order. The plasma energy and colour can be far off if the moments are false.", "The remaining notes are on the crystal's structure and ground state.", "r²SCAN puts the magnetic metals Cr, Fe and Co too low in energy beside many of their compounds, so one that has been made can seem unstable, most of all where that element is among its competing phases.", "r²SCAN can give a metal moments that are too large, or that the real one lacks, and can choose the wrong order."], "caution": "Some of these results are doubtful; see the notes after them.", "values": {"unscreened_plasma_energy_of_free_electrons_eV": null, "polarisation_of_plasmon_and_onset": "none, as they are those of the mean ε", "lowest_plasmon_eV": null, "interband_onset_eV": null, "reflectance_percent": {"450 nm": 33, "550 nm": 42, "633 nm": 47, "650 nm": 47}, "permittivity_at_633_nm": {"ε1": 0.47, "ε2": 14}, "interband_ε2": {"0.5 eV": 26, "0.75 eV": 41, "1 eV": 26, "1.25 eV": 22, "1.5 eV": 17, "2 eV": 13, "3 eV": 6.5, "5 eV": 8.2}, "colour_CIELAB": {"L*": 71, "a*": 4, "b*": 11, "C*": 11}, "sunlight_absorbed_by_an_opaque_piece_percent": 55, "daylight_through_a_10_nm_film_percent": 40, "width_of_hyperbolic_range_eV": 0.0, "absorption_of_a_small_sphere_in_water_um2_per_um3": {"400 to 700 nm": 21, "700 to 1350 nm": 6.3}, "mean_interband_ε2_from_800_to_2500_nm": 27}, "structure": {"cell": {"a": 3.527, "c": 10.436}, "sites": [["Sr", "2a", 0, 0, 0], ["Fe", "4d", 0, 0.5, 0.25], ["C", "4e", 0, 0, 0.323]], "relaxed_in": "r²SCAN", "starting_structure": "a calculated one, made by putting other elements into a structure from the Materials Project or the Crystallography Open Database and relaxing it with the learned potential PET-OMat"}, "ground_state": {"method": "r²SCAN", "program": "dft", "energy_above_hull_meV_per_atom": 142, "magnetic_order": "antiferromagnetic"}, "notes_on_the_results": {"notes": ["In this method it is a semimetal, whose few free carriers depend on how the Fermi level is smeared. Their plasma energy comes out about 1.5 eV (1.7 across c and 1.0 along c), which is too rough to count as a value, and the plasmon gets none either.", "Up to 8 eV, the mean ε₂ of the transitions between bands has local peaks of 46 at 0.8 eV and 8.7 at 4.8 eV. It is already over 1 at 0.3 eV, the lowest energy that is looked at, so no onset is given.", "At 633 nm, by axis, ε is −2.0 + 16i across c and 5.3 + 9.2i along c. Depending on the polarisation, it reflects 53% across c and 35% along c, a contrast of 18 points.", "Between 0.5 and 5 eV, a small sphere of it in water absorbs with its most prominent peak at 3.06 eV, where its cross-section for each volume is 29 μm² per μm³ and ε is 1.1 + 6.9i for the polarisation that absorbs most. By 5 eV that cross-section has risen further, to 38. The sphere's plasmon needs ε₁ near −3.5 and a small ε₂.", "From 5.07 eV to 7.32 eV, ε₁ is negative for one polarisation and positive for another, and that is the widest of several such stretches. But to count as hyperbolic it has to be larger in size than ε₂ in both, and no such range is 0.05 eV wide. Within that stretch it comes nearest at 7.02 eV, where ε is −1.4 + 3.8i across c and 2.3 + 6.3i along c."]}, "run_times": {"this_property": ["r²SCAN single point with independent-particle optics (5 atoms, 1,600 k-points, 37 empty bands, k·p interpolation between the k-points, spin-polarised): 25 min on 4 vCPUs (AMD EPYC)."]}}